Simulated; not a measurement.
{"step": "HF* → F* + H*", "covered_by": "C*, 13 in the cell, or 11.6 a nm²", "face": "Mo(110)", "about": "Part of a network of reactions for the thermal atomic layer deposition of Mo on itself. The slab was cut from the crystal at rev-vdW-DF2's lattice (a = 3.149 Å), and is 6.7 Å thick, with its lowest 50% of atoms held. In rev-vdW-DF2's tests of this slab with Cl, CO and an adatom, a finer k-mesh than the energies' moved an energy of adsorption by up to 0.03 eV (1.5%), a wider cell (where the site was the same) by 0.02 eV (0.8%), and more held layers by 0.02 eV (0.9%), where the percentages are of those energies' mean size. ", "method": "Plane-wave PAW DFT in our DFT code. rev-vdW-DF2 made the structures and vibrations, from starts that learned potentials proposed, and r²SCAN+rVV10, optB88-vdW and RPBE are single points on those structures. optB88-vdW is close kin to rev-vdW-DF2, so their agreement shows little. RPBE has no dispersion, so it binds large fragments too weakly, to the slab and to each other. A star marks what is adsorbed. Energies are electronic, with no zero-point energy unless they say so. PET-MAD ran with D3 dispersion. The slab is Mo64, with its lowest 32 atoms held, in a cell of 1.12 nm² by 22.5 Å, with a dipole correction. Its k-mesh is 2×2 shifted for structures and 3×3 for energies, which are extrapolated from a Gaussian smearing of 0.2 eV. Each energy had a search for lower electronic states. rev-vdW-DF2's also tested for a magnet, and the other methods have spin only where it found one. In a bond or a structure the slab's atoms are marked (s) and the layer's (l), and z is from the slab's highest atom under the layer alone. Atoms count as bonded within 1.22 times the sum of their covalent radii plus 0.1 Å, and hollows of different stacking aren't told apart. Wavenumbers are with the slab held still, so by the reduced mass the stretch of a bond to one of its atoms is too low, by up to about half where that atom is much the lighter. The layer is held still too, so the stretch of a heavy atom's bond to one of its light atoms can be several times too low. The layer's copies are spectators, and whatever the equation names is added to them. Every structure has that same count, which stay whole on the slab but are arranged anew, and its energy is taken against the layer alone, as its own search arranged it, which needn't be the lowest way. What is added can squeeze the spectators into the rest of a small cell, which can cost more than on a wide face at this coverage. Only a metal atom that is added, bare or in a complex, may bond to spectators, and not if one of its ligands is their like. Any other bond to one counts as another species, and so as another step. Whether such a layer would form, or last at a process's temperature, isn't tested here. Each reactant and product is at its lowest found, in a cell of its own with the whole layer.", "the_layer_alone_in_rev-vdW-DF2": {"copies_by_their_bonds": {"C to 5 Mo": 7, "C to 3 Mo": 3, "C to 4 Mo": 2, "C to 6 Mo": 1}, "copies_under_a_slab_atom": 6, "it_rebuilds_the_face": "It moves atoms of the slab by up to about 1.6 Å."}, "search": "The learned potential PET-MAD began 18 scans and 40 guesses with the bonds half made, tried tops in 112 further arrangements of the spectators, and refined the lowest. DFT tried 3 of its lowest paths, and a lower one may exist. Moves between sites, of the spectators too, are taken to be faster than the step.", "known_errors": ["Against 15 barriers of small molecules on Ru, Rh, Ir and NiAl, derived from measurements (three are those of functionals that match molecular beams, one of them RPBE), the mean absolute error was 0.41 eV (46% of the mean size) in rev-vdW-DF2, 0.50 (55%) in r²SCAN+rVV10, 0.35 (39%) in optB88-vdW and 0.16 (18%) in RPBE. On average rev-vdW-DF2 put the 7 from the gas 0.56 eV (77%) too low, the 5 splittings on the surface 0.29 eV (31%) too low and the 3 recombinations 0.28 eV (22%) too high. In rev-vdW-DF2, 29 differences between them of over 0.2 eV (0.87 on average) were 58% off, and 86% had the right sign. So rev-vdW-DF2 missed our pass mark (0.2 eV and 25%, with differences under 50% off and 85% right in sign). RPBE met it. Trends between faces are barely tested. No measured case had a halogen, a precursor or a large ligand, or was on Mo or a silicide.", "That check is of clean faces. Among spectators only two values were checked, water's binding among O on Ru and CO's barrier to burning among O on Rh (with 0.44 of a layer, against the measured 0.5), and the mean absolute error was 0.18 eV (20% of the mean size) in rev-vdW-DF2, 0.33 (37%) in r²SCAN+rVV10, 0.18 (21%) in optB88-vdW and 0.27 (30%) in RPBE. These are too few for a pass.", "A lower arrangement may exist. A fragment that is no step's reactant has seldom had such a start.", "Of 161 random states and tops on covered faces, a search twice as long from another seed found one lower by over 0.1 eV for 29 (18%), by 1.12 eV at most, and only a higher one for 25. It found one for 1 of the 2 that had none.", "In 14 random cases with no spin in the narrower cells, VASP's r²SCAN+rVV10 gave the saddles' heights over their two ends within 0.008 eV of this program's on average (1.0% of their mean size), and 0.04 eV at worst."], "outcome": "The top is a saddle that was converged on DFT's forces, with a negative curvature along its mode. DFT relaxations from its two sides gave the structures before and after it. Those could stop at 0.05 eV/Å, so either may be a shelf and no true minimum.", "top_above_the_reactants_eV": {"covered": {"rev-vdW-DF2": 0.43, "r²SCAN+rVV10": 0.47, "optB88-vdW": 0.45, "RPBE": 0.56, "range": "0.13 eV, 27% of their mean size (0.04 eV without RPBE)"}, "clean": {"rev-vdW-DF2": 0.1, "r²SCAN+rVV10": 0.11, "optB88-vdW": 0.11, "RPBE": 0.16}}, "top_above_the_free_molecule_eV": {"covered": {"rev-vdW-DF2": -0.11, "r²SCAN+rVV10": -0.19, "optB88-vdW": -0.11, "RPBE": 0.26, "range": "0.45 eV, 269% of their mean size (0.08 eV without RPBE)", "signs": "differ, but only by RPBE's"}, "clean": {"rev-vdW-DF2": -0.21, "r²SCAN+rVV10": -0.29, "optB88-vdW": -0.21, "RPBE": 0.11}}, "top_above_the_products_eV": {"covered": {"rev-vdW-DF2": 2.2, "r²SCAN+rVV10": 2.38, "optB88-vdW": 2.23, "RPBE": 2.27, "range": "0.18 eV, 8% of their mean size (0.18 eV without RPBE)"}, "clean": {"rev-vdW-DF2": 1.78, "r²SCAN+rVV10": 1.99, "optB88-vdW": 1.84, "RPBE": 1.62}}, "reaction_energy_eV": {"covered": {"rev-vdW-DF2": -1.76, "r²SCAN+rVV10": -1.9, "optB88-vdW": -1.79, "RPBE": -1.71, "range": "0.19 eV, 11% of their mean size (0.14 eV without RPBE)", "signs": "agree"}, "clean": {"rev-vdW-DF2": -1.68, "r²SCAN+rVV10": -1.88, "optB88-vdW": -1.73, "RPBE": -1.46}}, "rise_of_the_top_from_the_clean_face_eV": {"rev-vdW-DF2": 0.1, "r²SCAN+rVV10": 0.11, "optB88-vdW": 0.11, "RPBE": 0.15, "range": "0.05 eV, 43% of their mean size (0.01 eV without RPBE)", "signs": "agree"}, "rates": {"about": "By transition-state theory, at kT/h over the highest in free energy of the top and the two sides, with no tunnelling, diffusion or count of equivalent paths. Where two fragments meet, a constant is per site, and is to be multiplied by both coverages. The adsorbate's atoms vibrate harmonically on a rigid slab, with imaginary modes and those under 50 cm⁻¹ raised to that, which understates the entropy of what is loosely bound. They leave out the layer's own vibrations and the entropy of its arrangements.", "°C": [200, 300, 400], "forward": {"rev-vdW-DF2_zero_point_change_to_the_top_eV": -0.13, "rev-vdW-DF2_prefactor_over_the_top_at_300_°C_per_s": "2.9e+12", "log10_rate_constant_per_s": {"rev-vdW-DF2": [9.2, 9.8, 10.3], "r²SCAN+rVV10": [8.8, 9.5, 10.0], "optB88-vdW": [9.1, 9.7, 10.1], "RPBE": [7.9, 8.7, 9.3], "range": [1.3, 1.1, 1.0], "range_without_RPBE": [0.4, 0.3, 0.3]}}, "backward": {"rev-vdW-DF2_zero_point_change_to_the_top_eV": -0.08, "rev-vdW-DF2_prefactor_over_the_top_at_300_°C_per_s": "1.4e+13", "log10_rate_constant_per_s": {"rev-vdW-DF2": [-9.4, -5.4, -2.6], "r²SCAN+rVV10": [-11.4, -7.0, -3.9], "optB88-vdW": [-9.8, -5.8, -2.9], "RPBE": [-10.2, -6.1, -3.2], "range": [2.0, 1.6, 1.3], "range_without_RPBE": [2.0, 1.6, 1.3]}}, "from_the_gas": {"about": "Of an ideal gas that is trapped at every collision, and then either leaves or takes this step, on 15 sites a nm². It assumes a free way to where the path begins, which may be a ready hole in the layer, so the real chance may be orders of magnitude lower.", "collisions_per_site_and_s_at_10_Pa": [18000.0, 16000.0, 15000.0], "log10_chance_per_collision_if_the_way_in_is_free": {"rev-vdW-DF2": [-0.3, -0.5, -0.6], "r²SCAN+rVV10": [-0.1, -0.2, -0.3], "optB88-vdW": [-0.4, -0.6, -0.7], "RPBE": [-4.0, -3.6, -3.4], "range": [3.9, 3.4, 3.1], "range_without_RPBE": [0.3, 0.4, 0.4]}}}, "in_rev-vdW-DF2": {"apart": {"HF*": "F to 1 Mo", "F*": "F to 1 Mo", "H*": "H to 3 Mo"}, "along_the_path": {"before": {"eV_against_the_top_on_the_structures_mesh": -0.22, "parting_F1–H2_Å": 0.96, "bonded": "no bond to the slab"}, "top": {"eV_against_the_top_on_the_structures_mesh": 0.0, "parting_F1–H2_Å": 1.22, "bonded": "F to 1 Mo; H to 1 Mo"}, "after": {"eV_against_the_top_on_the_structures_mesh": -1.35, "parting_F1–H2_Å": 2.49, "bonded": "F to 1 Mo; H to 3 Mo"}}, "at_the_top": {"bonds_to_the_slab_Å": {"F1–Mo(s)": [2.26], "H2–Mo(s)": [2.02]}, "own_bonds_Å": {"F1–H2": 1.22}, "bader_charge_e": -0.51, "bader_charges_e": {"F1": -0.67, "H2": 0.16}, "work_function_eV": {"the_layer_alone": 4.82, "with_it": 5.0}, "wavenumbers_cm-1": "1049i 108 141 348 584 1232", "to_the_nearest_spectators_Å": ["H2–C(l) 2.96", "F1–C(l) 3.14", "F1–C(l) 3.28"], "structure_Å": "F1 0.00 0.00 0.75; H2 0.13 0.96 0.00; Mo(s) 0.04 -0.44 -1.46; C(l) -1.80 3.18 -0.28; C(l) 1.59 -1.74 -1.32; C(l) -1.44 -1.86 -1.54"}}, "doubts": ["The barrier to getting through the layer from the gas has no estimate here, and may be what limits this step.", "Some of these results are doubtful; see the notes after them."], "notes_on_the_results": {"doubts": ["HF*, with the layer, moves an atom of the slab by about 1.8 Å, so it doesn't simply lie on the face as that was cut.", "In rev-vdW-DF2 4 of 5 starts of HF* didn't stay as they were. The lowest of those became F* + H*, 1.86 eV below the given state, which may be short-lived.", "F*, with the layer, moves an atom of the slab by about 1.92 Å, so it doesn't simply lie on the face as that was cut.", "H*, with the layer, moves an atom of the slab by about 1.64 Å, so it doesn't simply lie on the face as that was cut.", "The top, with the layer, moves an atom of the slab by about 1.77 Å, so it doesn't simply lie on the face as that was cut.", "The top is taken against the reactant's rearranged layer too."]}, "run_times": ["a search for a fragment's layers with the learned potential PET-MAD (82 atoms): 2,179 s on 16 vCPUs (AMD EPYC).", "anneals by molecular dynamics, and relaxations with a learned potential, and not DFT (77 atoms): 88 s on one shared H100.", "relaxations with a learned potential, and not DFT (77 atoms): 2 s on one shared H100.", "rev-vdW-DF2 relaxation of a slab in our DFT code, 5 runs (77 atoms): 50 to 84 s each on 16 vCPUs (AMD EPYC, Intel Xeon).", "rev-vdW-DF2 single point on a slab in our DFT code, with a search for lower electronic states, 5 runs (77 to 79 atoms): 25 to 862 s each on 16 vCPUs (AMD EPYC, Intel Xeon).", "a search for a fragment's poses with the learned potential PET-MAD (66 atoms): 83 s on 16 vCPUs (AMD EPYC).", "a search for a step's saddles with the learned potential PET-MAD, 2 runs (66 to 79 atoms): 388 to 1,242 s each on 16 vCPUs (AMD EPYC).", "a search for a fragment's poses among spectators with the learned potential PET-MAD (79 atoms): 370 s on 16 vCPUs (AMD EPYC).", "rev-vdW-DF2 search for a saddle and its ends in our DFT code, with the learned potential PET-MAD choosing the steps (79 atoms): 3,008 s on 16 vCPUs (Intel Xeon).", "r²SCAN+rVV10 single point on a slab in our DFT code, with a search for lower electronic states, 3 runs (77 to 79 atoms): 110 to 238 s each on 16 vCPUs (AMD EPYC, Intel Xeon).", "optB88-vdW single point on a slab in our DFT code, with a search for lower electronic states, 3 runs (77 to 79 atoms): 45 to 56 s each on 16 vCPUs (AMD EPYC).", "RPBE single point on a slab in our DFT code, with a search for lower electronic states, 3 runs (77 to 79 atoms): 33 to 57 s each on 16 vCPUs (AMD EPYC, Intel Xeon).", "rev-vdW-DF2 force constants of an adsorbate by finite differences in our DFT code (79 atoms): 553 s on 16 vCPUs (Intel Xeon)."]}